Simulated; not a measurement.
{"formula": "P2N7H12Cl", "space_group": "P-1", "property": "electric field gradients and quadrupole couplings", "method": {"name": "r²SCAN+rVV10", "program": "dft", "known_error": "In our tests on 74 crystals, 83 quadrupole couplings of various elements lay typically 10% from the measured ones, and within 25% four times in five, though small ones can be far off."}, "notes": ["The gradients are for atoms at rest. Vzz is the tensor's principal value of largest size. A coupling is the size of eQVzz/h, for the isotope's tabulated quadrupole moment Q (Stone, IAEA, INDC(NDS)-0833, 2021). A site's number counts its element's sites in the structure's order.", "Our tests had no ²H, and no ¹⁴N in a molecule. Where water or a CH₃, NH₃ or NH₄ group turns, a measured coupling is an average, and can be far smaller.", "The remaining notes are on the crystal's structure and ground state.", "In a crystal of molecules, the gap in r²SCAN+rVV10 was typically 35 to 45% narrower than by G₀W₀ in our tests."], "caution": "Some of these results are doubtful; see the notes after them.", "structure": {"cell": {"a": 5.701, "b": 7.242, "c": 10.719, "alpha": 108.41, "beta": 103.99, "gamma": 90.6}, "sites": [["P", "2i", 0.0958, 0.3519, 0.1934], ["P", "2i", 0.2794, 0.6948, 0.4333], ["N", "2i", 0.1378, 0.4848, 0.3491], ["N", "2i", 0.1612, 0.1263, 0.1595], ["N", "2i", 0.177, 0.851, 0.3565], ["N", "2i", 0.198, 0.6784, 0.8695], ["N", "2i", 0.2596, 0.7284, 0.5879], ["N", "2i", 0.271, 0.4443, 0.1232], ["N", "2i", 0.4261, 0.2621, 0.5452], ["H", "2i", 0.0033, 0.1613, 0.6908], ["H", "2i", 0.0371, 0.0255, 0.1598], ["H", "2i", 0.121, 0.652, 0.6005], ["H", "2i", 0.2534, 0.9915, 0.4021], ["H", "2i", 0.2772, 0.7721, 0.9638], ["H", "2i", 0.2737, 0.3675, 0.0257], ["H", "2i", 0.3025, 0.5717, 0.8355], ["H", "2i", 0.309, 0.8627, 0.66], ["H", "2i", 0.2921, 0.5914, 0.145], ["H", "2i", 0.3341, 0.0895, 0.172], ["H", "2i", 0.3183, 0.3382, 0.4924], ["H", "2i", 0.377, 0.2576, 0.6296], ["Cl", "2i", 0.3631, 0.1601, 0.8302]], "relaxed_in": "r²SCAN+rVV10", "starting_structure": "a calculated one from the Materials Project"}, "values": {"sites": {"P1": {"Vzz_1e21_V_per_m2": -1.42, "asymmetry": 0.59}, "P2": {"Vzz_1e21_V_per_m2": -0.81, "asymmetry": 0.99}, "N1": {"Vzz_1e21_V_per_m2": 5.87, "asymmetry": 0.35, "isotope": "14N", "quadrupole_coupling_size_MHz": 2.9, "highest_NQR_line_MHz": 2.43}, "N2": {"Vzz_1e21_V_per_m2": -8.71, "asymmetry": 0.03, "isotope": "14N", "quadrupole_coupling_size_MHz": 4.3, "highest_NQR_line_MHz": 3.26}, "N3": {"Vzz_1e21_V_per_m2": -7.69, "asymmetry": 0.06, "isotope": "14N", "quadrupole_coupling_size_MHz": 3.8, "highest_NQR_line_MHz": 2.9}, "N4": {"Vzz_1e21_V_per_m2": -8.74, "asymmetry": 0.01, "isotope": "14N", "quadrupole_coupling_size_MHz": 4.32, "highest_NQR_line_MHz": 3.25}, "N5": {"Vzz_1e21_V_per_m2": -7.93, "asymmetry": 0.07, "isotope": "14N", "quadrupole_coupling_size_MHz": 3.92, "highest_NQR_line_MHz": 3.0}, "N6": {"Vzz_1e21_V_per_m2": -8.08, "asymmetry": 0.04, "isotope": "14N", "quadrupole_coupling_size_MHz": 3.99, "highest_NQR_line_MHz": 3.03}, "N7": {"Vzz_1e21_V_per_m2": -7.37, "asymmetry": 0.02, "isotope": "14N", "quadrupole_coupling_size_MHz": 3.64, "highest_NQR_line_MHz": 2.75}, "H1": {"Vzz_1e21_V_per_m2": 3.29, "asymmetry": 0.16, "isotope": "2H", "quadrupole_coupling_size_MHz": 0.228, "highest_NQR_line_MHz": 0.18}, "H2": {"Vzz_1e21_V_per_m2": 3.6, "asymmetry": 0.16, "isotope": "2H", "quadrupole_coupling_size_MHz": 0.249, "highest_NQR_line_MHz": 0.197}, "H3": {"Vzz_1e21_V_per_m2": 3.26, "asymmetry": 0.17, "isotope": "2H", "quadrupole_coupling_size_MHz": 0.225, "highest_NQR_line_MHz": 0.179}, "H4": {"Vzz_1e21_V_per_m2": 3.34, "asymmetry": 0.16, "isotope": "2H", "quadrupole_coupling_size_MHz": 0.231, "highest_NQR_line_MHz": 0.182}, "H5": {"Vzz_1e21_V_per_m2": 3.61, "asymmetry": 0.16, "isotope": "2H", "quadrupole_coupling_size_MHz": 0.249, "highest_NQR_line_MHz": 0.197}, "H6": {"Vzz_1e21_V_per_m2": 3.31, "asymmetry": 0.16, "isotope": "2H", "quadrupole_coupling_size_MHz": 0.229, "highest_NQR_line_MHz": 0.181}, "H7": {"Vzz_1e21_V_per_m2": 3.66, "asymmetry": 0.17, "isotope": "2H", "quadrupole_coupling_size_MHz": 0.253, "highest_NQR_line_MHz": 0.2}, "H8": {"Vzz_1e21_V_per_m2": 3.35, "asymmetry": 0.15, "isotope": "2H", "quadrupole_coupling_size_MHz": 0.231, "highest_NQR_line_MHz": 0.182}, "H9": {"Vzz_1e21_V_per_m2": 3.55, "asymmetry": 0.15, "isotope": "2H", "quadrupole_coupling_size_MHz": 0.245, "highest_NQR_line_MHz": 0.193}, "H10": {"Vzz_1e21_V_per_m2": 3.58, "asymmetry": 0.15, "isotope": "2H", "quadrupole_coupling_size_MHz": 0.247, "highest_NQR_line_MHz": 0.195}, "H11": {"Vzz_1e21_V_per_m2": 3.36, "asymmetry": 0.14, "isotope": "2H", "quadrupole_coupling_size_MHz": 0.232, "highest_NQR_line_MHz": 0.183}, "H12": {"Vzz_1e21_V_per_m2": 3.41, "asymmetry": 0.14, "isotope": "2H", "quadrupole_coupling_size_MHz": 0.236, "highest_NQR_line_MHz": 0.185}, "Cl": {"Vzz_1e21_V_per_m2": -1.23, "asymmetry": 0.59, "Vzz_axis": "at 79° to the line to its nearest atom, an H", "isotope": "35Cl", "quadrupole_coupling_size_MHz": 2.43, "highest_NQR_line_MHz": 1.28}}}, "ground_state": {"method": "r²SCAN+rVV10", "program": "dft", "energy_above_hull_meV_per_atom": 11, "magnetic_order": "none"}, "notes_on_the_results": {"notes": ["By Löwdin's projections, Cl's p orbital along the axis of Vzz holds 1.92 electrons, and the two across it 1.88 each on average. These counts move charge from anions to cations, so they compare only between sites with like neighbours, and to about 0.03 electron. In our tests an imbalance of under 0.2 electron followed the gradient poorly.", "Where the asymmetry is near 1, Vzz's sign and axis say little."]}, "run_times": {"this_property": ["r²SCAN+rVV10 single point with electric field gradients (44 atoms, 120 k-points): 17 s on 16 vCPUs (AMD EPYC).", "r²SCAN+rVV10 single point (44 atoms, 120 k-points): 25 s on 16 vCPUs (AMD EPYC).", "Together these used 11 vCPU-minutes."]}}